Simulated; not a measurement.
{"formula": "CuV4S8", "space_group": "F-43m", "property": "band gap", "method": {"name": "HSE06, without phonons or spin–orbit coupling", "program": "dft", "known_error": "In our tests HSE06 left no gap in two magnets that are measured to have one of about 1 eV or more."}, "notes": ["The calculation keeps the crystal's symmetry, so it could miss a gap that needs orbitals or charges to order, or atoms to pair.", "The remaining notes are on the crystal's structure and ground state.", "Without a U, r²SCAN can turn an insulating sulfide or selenide with moments into a metal, as r²SCAN did GaV₄S₈ in our tests, though most such metals had no gap in HSE06 either.", "r²SCAN can give a metal moments that are too large, or that the real one lacks, and can choose the wrong order."], "caution": "Some of these results are doubtful; see the notes after them.", "structure": {"cell": {"a": 9.677}, "sites": [["Cu", "4a", 0, 0, 0], ["V", "16e", 0.3873, 0.3873, 0.3873], ["S", "16e", 0.1338, 0.1338, 0.1338], ["S", "16e", 0.6264, 0.6264, 0.6264]], "relaxed_in": "r²SCAN", "starting_structure": "a calculated one from the Alexandria database"}, "values": {"band_gap_eV": 0.0}, "ground_state": {"method": "r²SCAN", "program": "dft", "energy_above_hull_meV_per_atom": 6, "band_gap_eV": 0.0, "magnetic_order": "ferromagnetic"}, "notes_on_the_results": {"notes": ["It isn't counted as a half-metal in HSE06: the minority spin has a gap of 0.99 eV, but the Fermi level lies at or beyond its lower edge.", "HSE06's state is the lower of two that were found with the d or f orbitals filled differently, by 1 meV per atom."]}, "run_times": {"this_property": ["HSE06 single point with band energies, 2 runs (13 atoms, 4×4×4 k-mesh, bands at 3 k-points, spin-polarised): 1.9 to 5.6 min each on 16 vCPUs (AMD EPYC).", "PBEsol+U single point, 6 runs (13 atoms, 16 k-points, spin-polarised): 7 to 40 s each on 4 vCPUs (AMD EPYC), summing to 1.8 min.", "PBEsol+U search for the lowest filling of the orbitals (13 atoms, 16 k-points, spin-polarised, light settings): 94 s on 4 vCPUs (AMD EPYC).", "Together these used 2.2 vCPU-hours."]}}